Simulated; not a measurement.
{"property": "binding of a point defect to a dislocation", "host": "SiC", "host_structure": "4H", "dislocation": "basal 30° Shockley partial", "burgers_vector": "1/3⟨1-100⟩, 1.78 Å long", "line": "⟨11-20⟩", "glide_plane": "(0001)", "core": "Si core", "form": "glide set, with its core atoms paired along the line", "defect": "Ti in place of Si", "series": ["Substitutes for Si, and its vacancy, at the basal 30° Shockley partial (Si core) in 4H-SiC, by defect", "Ti in place of Si at the dislocations of 4H-SiC, by dislocation"], "definition": "The defect's energy in the perfect crystal less that at its best place found at the core, each over the same cell without it, so that a positive value means attraction. The defect is defined by the atoms added and removed, and may take any shape. The main value has the Fermi level at the middle of each method's own gap, and on each side the charge that HSE06 makes stable there, among those found. The cores' own bands keep their filling.", "cell": "A periodic cell of 896 atoms, 12.3 Å long along the line, has two straight dislocations of opposite sign, joined by a ribbon of single Shockley stacking fault. Each lies 17 Å from the nearest other, and the cell was strained to cancel its mean stress, except along the line. The two cores are chemically unlike. One dislocation takes the defect.", "method": "Plane-wave PAW DFT in our DFT code, at 0 K, with no vibrations or spin–orbit coupling. Every run has a cutoff of 330 eV (the middle of its fade, and below the program's default for many elements) and Gaussian smearing of 0.01 eV. r²SCAN relaxed the structures, at its own lattice. The values in HSE06 and a dielectric-dependent r²SCAN hybrid (15.1% exact exchange, which is 1/ε∞ in r²SCAN) are single points on those. Each supercell's energy follows our DFT code's search for lower electronic states, magnetic ones included. The reference is a perfect supercell of 896 atoms with the same length along the line. Forces are under 0.02 eV/Å, at the k-point (¼, ¼, ¼). Charged cells have Kumagai and Oba's correction, with r²SCAN's static permittivity (a mean of 10.0), and the two cells are aligned by the potential at the atoms farthest from the cores. A charge counts only where our own test finds its carriers bound to the defect, and not spread through the cell or along a core. A carrier that only a hybrid's own relaxation would trap is missed.", "search": "At the core the learned potential PET-MAD made 62 relaxations, from unlike sites and from random leaps. At each charge of the main search another learned potential relaxed 40 starts. DFT relaxed 22 structures: the lowest of those and some sites picked for their strain or bonding, and at other charges its own lowest and some with a bond opened. The perfect crystal was searched likewise, with 8 in DFT.", "known_errors": "This kind of calculation missed its small check against measurements. In Si, r²SCAN binds neutral O 44% and neutral B 90% more strongly than measured, and neutral Au 53% more weakly, though measurements average over sites. A weaker check of sites, mostly against images of nitride alloys, passed with 9 of 10: in eight cases in GaN, AlN and diamond (four from one experiment) r²SCAN puts the solute on the observed side of the core, as its size alone would, and in GaN it picks the dislocation that gathers more Al, but not the one that gathers more Mg. Binding energies in other hosts, and the charge levels, are unchecked. In 15 repeats, a cell with 1.8 times the atoms changed r²SCAN's binding by 0.025 eV (3%) on average, and by up to 0.08 eV (20%) for a charged dopant in GaAs. In 5, a longer line changed it by 0.016 eV (1%) on average. In 29 random cases, two searches from different seeds, one twice as wide and neither with exchanges of atoms, gave main values within 0.05 eV in 25. For a vacancy and an interstitial in SiC they differed by 0.6 and 0.7 eV (19 and 66%). In 6 cases the energy at some charge differed by over 0.1 eV, so the other charges and the levels are less sure. On 67 bindings in 14 semiconductors, r²SCAN in VASP differed by 0.024 eV (2%) on average, and at most by 0.18 eV (43%), for Cu in InP. That leaves out five in which VASP ended in another spin state, and those in which it gave no value. In 58 tests of r²SCAN, PBEsol and RPBE on small cells, these settings gave forces within 0.5% of those at 600 eV with the default cores.", "charge": {"at_the_core": 0, "in_the_perfect_crystal": 0}, "binding_energy_eV": {"r²SCAN": 0.63, "HSE06": 0.63, "dielectric-dependent r²SCAN hybrid": 0.64}, "agreement": "All find attraction. They span 0.01 eV, or 2% of their mean size.", "by_charge": {"+2": {"r²SCAN at the core": "3 C at 1.97–2.00 Å, 0.0 μB", "r²SCAN in the perfect crystal": "leaves holes in a band"}, "+1": {"r²SCAN at the core": "4 C at 2.02–2.07 Å, 1.0 μB", "r²SCAN in the perfect crystal": "not calculated"}, "0": {"r²SCAN at the core": "4 C at 2.02–2.07 Å, 0.0 μB", "r²SCAN in the perfect crystal": "4 C at 2.00–2.02 Å, 0.0 μB", "binding_eV": {"r²SCAN": 0.63, "HSE06": 0.63}}, "−1": {"r²SCAN at the core": "4 C at 2.06–2.12 Å, 1.0 μB", "r²SCAN in the perfect crystal": "4 C at 2.01–2.11 Å, 1.0 μB, and metastable, as freeing carriers to a band gains 0.12 eV"}, "−2": {"r²SCAN at the core": "leaves electrons in a band", "r²SCAN in the perfect crystal": "leaves electrons in a band"}}, "charge_levels": {"about": "Transitions between the charges that count, in eV above the perfect crystal's valence edge, so with no shallow, hydrogen-like ones. HSE06 has only the charges that r²SCAN makes stable in or near its gap, at the core or in the crystal. The core's are given only within the window in which the clean core stays neutral, as judged by the clean array's bands and by opening a bond to trap two carriers.", "r²SCAN": {"crystal's_gap": 2.61, "in_the_perfect_crystal": "none found", "window": [0.44, 2.44], "at_the_core": {"0/−1": 2.32}, "binding_eV_with_the_Fermi_level_at_the_window's_ends": [0.63, 0.75]}, "HSE06": {"crystal's_gap": 3.14, "in_the_perfect_crystal": {"0/−1": 3.0}, "window": [0.72, 2.96], "at_the_core": {"+2/0": 0.79, "0/−1": 2.55}, "binding_eV_with_the_Fermi_level_at_the_window's_ends": [0.76, 1.03]}}, "by_place": {"about": "r²SCAN's binding at each unlike place that it relaxed, with the charge 0 there and in the perfect crystal. The crystal has hexagonal and cubic sites, and the reference is the lower, so a place of the other sort includes their difference.", "columns": ["x from the core's middle (Å)", "y", "the clean site's volume (% over the crystal's)", "nearest atoms", "binding (eV)"], "rows": [[1.4, -2.3, 4.3, "4 C at 2.02–2.07 Å", 0.63], [-1.3, -2.2, 3.3, "4 C at 1.98–2.10 Å", 0.63], [-1.3, -2.3, 2.4, "4 C at 1.98–2.10 Å", 0.58], [11.6, 7.7, -0.7, "4 C at 2.00–2.03 Å", 0.05, "between the dislocations"], [0.9, 2.8, -4.7, "4 C at 1.98–2.01 Å", 0.02], [0.0, 0.4, 11.6, "3 C at 1.96–1.99 Å", -0.45]]}, "structures_in_r²SCAN": {"about": "Of the main states. Atoms are given in Å from the guest, with z along the line, and at the core y normal to (0001). The crystal's nearest neighbours are 1.89 Å apart. A Löwdin charge depends on its basis, and suits only a comparison of the two places.", "clean_core": {"period_ang": 6.16, "in_6.16_ang_of_line": {"rings_of_3_4_5_or_7_atoms": {"5": 3}, "atoms_without_their_four_usual_neighbours": {"Si bonded to 3 C and 1 Si": 2}}, "shortest_and_longest_bonds_ang": {"Si–C": [1.83, 1.99], "Si–Si": [2.36, 2.36]}, "least_and_greatest_bond_angle_deg": [91, 124]}, "at_the_core": {"ang_from_the_core's_middle": 2.7, "side": "away from the extra half-plane (stretched)", "clean_site's_Voronoi_volume_percent_over_the_crystal's": 4.3, "clean_site's_neighbours": {"C": 4}, "electron's_potential_energy_at_the_clean_site_over_the_far_atoms'_eV": -0.22, "nearest_atoms": "4 C at 2.02–2.07 Å", "ang_off_its_site": 0.07, "host_atoms_that_moved_over_0.3_bonds": 0, "Lowdin_charge_e": 1.2, "moment_added_to_the_cell_muB": 0.0, "atoms": ["Ti 0.00 0.00 0.00", "C 1.01 -0.65 -1.63", "C 0.22 1.99 0.33", "C 1.06 -0.63 1.62", "C -1.94 -0.58 -0.41", "Si -2.80 0.06 1.08", "Si 1.14 2.54 -1.22", "Si 0.94 -2.50 1.47", "Si 0.10 0.04 3.07", "Si -1.83 -2.47 -0.28", "C -0.01 -3.10 -0.11", "Si 0.07 0.03 -3.11", "Si 0.93 -2.52 -1.64", "Si 2.79 0.01 -1.46", "Si -1.38 2.75 0.92", "Si 2.82 0.01 1.63", "C -1.75 -0.52 2.70", "C 0.29 1.90 -2.77", "Si 1.19 2.56 1.85"]}, "in_the_perfect_crystal": {"nearest_atoms": "4 C at 2.00–2.02 Å", "ang_off_its_site": 0.06, "host_atoms_that_moved_over_0.3_bonds": 0, "Lowdin_charge_e": 1.18, "moment_added_to_the_cell_muB": 0.0, "relaxation_volume_from_the_cell's_pressure_ang3": 5.3, "atoms": ["Ti 0.00 0.00 0.00", "C 0.96 -0.61 -1.65", "C 0.96 -0.61 1.65", "C -1.91 -0.61 0.00", "C 0.00 2.02 0.00", "Si -1.80 -2.47 0.00", "Si 0.91 -2.47 1.56", "Si 0.91 -2.47 -1.56", "C 0.00 -3.07 0.00", "Si 0.00 0.06 3.10", "Si 0.00 0.06 -3.10", "Si -2.69 0.06 1.55", "Si -2.69 0.06 -1.55", "Si 2.69 0.06 1.55", "Si 2.69 0.06 -1.55", "Si -0.89 2.59 1.54", "Si -0.89 2.59 -1.55", "Si 1.79 2.59 0.00"]}}, "run_times": ["r²SCAN relaxation of the host alone in the dipole's cell, with a search for lower electronic states, in our DFT code (896 atoms): 552 s on 32 vCPUs (AMD EPYC).", "a search of a defect's sites and shapes, with the learned potential PET-MAD, 2 runs (896 atoms): 236 to 361 s each on 16 vCPUs (AMD EPYC).", "r²SCAN relaxation of the defect in the dipole's cell, with a search for lower electronic states, in our DFT code, 22 runs (896 atoms): 745 to 3,425 s each on 32 vCPUs (AMD EPYC, Intel Xeon).", "relaxations with a learned potential, and not DFT, 9 runs (896 atoms): 8 to 15 s each on one shared H100.", "HSE06 single point of the defect in the dipole's cell, with a search for lower electronic states, in our DFT code (896 atoms): 88 s on one H100.", "HSE06 single point of the host alone in the dipole's cell, with a search for lower electronic states, in our DFT code (896 atoms): 57 s on one H200.", "HSE06 single point of the defect in the dipole's cell, with a search for lower electronic states, in our DFT code, 2 runs (896 atoms): 70 to 116 s each on one H200.", "r²SCAN relaxation of carriers that the clean core traps, in the dipole's cell, with a search for lower electronic states, in our DFT code, 2 runs (896 atoms): 548 to 551 s each on 32 vCPUs (AMD EPYC).", "HSE06 single point of carriers that the clean core traps, in the dipole's cell, with a search for lower electronic states, in our DFT code (896 atoms): 56 s on one H200.", "dielectric-dependent r²SCAN hybrid single point of the defect in the dipole's cell, with a search for lower electronic states, in our DFT code (896 atoms): 85 s on one H200.", "dielectric-dependent r²SCAN hybrid single point of the host alone in the dipole's cell, with a search for lower electronic states, in our DFT code (896 atoms): 78 s on one H200.", "r²SCAN relaxation of the host alone in the perfect supercell, with a search for lower electronic states, in our DFT code (896 atoms): 455 s on 32 vCPUs (AMD EPYC).", "r²SCAN relaxation of the defect in the perfect supercell, with a search for lower electronic states, in our DFT code, 8 runs (896 atoms): 876 to 2,845 s each on 32 vCPUs (AMD EPYC).", "HSE06 single point of the defect in the perfect supercell, with a search for lower electronic states, in our DFT code, 2 runs (896 atoms): 78 to 164 s each on one H100.", "HSE06 single point of the host alone in the perfect supercell, with a search for lower electronic states, in our DFT code (896 atoms): 61 s on one H200.", "dielectric-dependent r²SCAN hybrid single point of the defect in the perfect supercell, with a search for lower electronic states, in our DFT code (896 atoms): 96 s on one H100.", "dielectric-dependent r²SCAN hybrid single point of the host alone in the perfect supercell, with a search for lower electronic states, in our DFT code (896 atoms): 88 s on one H100."]}